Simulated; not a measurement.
{"formula": "Eu3BiO7", "space_group": "P-1", "property": "effective masses", "method": {"name": "r²SCAN without spin–orbit coupling or phonons, as the bare bands' conductivity masses, averaged over each edge's carriers at 300 K", "program": "The DFT code and BoltzTraP2 26.3.1"}, "notes": ["A carrier's mass is the harmonic mean over directions.", "The distance to the next band is the least at one k-point, among the states within 0.1 eV of the edge.", "A density-of-states mass is that of one band with both spins which would hold as many carriers.", "Spin–orbit coupling on its heavy atoms can change the masses markedly.", "The moments are held in their order, which a real crystal may have lost at 300 K. Another order, even of nearly the same energy, can halve or double a heavy mass.", "Coordinates of k are in the reciprocal axes of the conventional cell.", "The remaining notes are on the crystal's structure and ground state.", "r²SCAN puts Eu's filled 4f levels too high, which narrows the gap of a compound of divalent Eu or closes it, and its volume can be 5% too small. It also binds trivalent Eu too weakly, by about 0.6 eV for each Eu atom beyond its usual error, in our test against measurement.", "Beside the open 4f shell of trivalent Ce, Eu or Yb, the gap in r²SCAN usually opens at the 4f levels, and was 4 to 8 times too narrow in our tests on five oxides.", "r²SCAN can choose the wrong magnetic order, or give one to a crystal that really has none."], "caution": "Some of these results are doubtful; see the notes after them.", "values": {"electron_mass_mₑ": 18, "electron_masses_by_direction_mₑ": {"at 11° from [101]": 14, "at 27° from [1−1−1]": 19, "at 15° from b": 23}, "electron_density_of_states_mass_mₑ": 9.4, "effective_density_of_conduction_states_at_300_K_per_cm3": 7.2e+20, "conduction_bottom_at": "near k = (−0.12, 0.1, 0.02)", "distance_to_the_next_conduction_band_of_its_spin_eV": 0.01, "distance_to_the_conduction_bottom_of_the_other_spin_eV": 0.99, "hole_mass_mₑ": 7.6, "hole_masses_by_direction_mₑ": {"at 14° from the normal to the ac plane": 4.8, "at 5° from c": 9.4, "at 23° from the normal to the bc plane": 13}, "hole_density_of_states_mass_mₑ": 4.7, "effective_density_of_valence_states_at_300_K_per_cm3": 2.6e+20, "valence_top_at": "zone-boundary point k = (0.5, 0.5, 0)", "distance_to_the_next_valence_band_of_its_spin_eV": 0.01, "distance_to_the_valence_top_of_the_other_spin_eV": 1.14}, "structure": {"cell": {"a": 6.562, "b": 6.619, "c": 7.792, "alpha": 89.89, "beta": 72.74, "gamma": 81.5}, "sites": [["Eu", "2i", 0.0052, 0.5347, 0.2472], ["Eu", "2i", 0.4673, 0.2667, 0.3818], ["Eu", "2i", 0.4863, 0.254, 0.8795], ["Bi", "1a", 0, 0, 0], ["Bi", "1b", 0, 0, 0.5], ["O", "2i", 0.0729, 0.2911, 0.0126], ["O", "2i", 0.0742, 0.2945, 0.4527], ["O", "2i", 0.0871, 0.8886, 0.227], ["O", "2i", 0.3325, 0.9226, 0.4511], ["O", "2i", 0.346, 0.9291, 0.8841], ["O", "2i", 0.3513, 0.4431, 0.6655], ["O", "2i", 0.3632, 0.4569, 0.1567]], "relaxed_in": "r²SCAN", "starting_structure": "a guess, made by putting other elements into another crystal's structure, and relaxing or resizing it with learned potentials"}, "ground_state": {"method": "r²SCAN", "program": "dft", "energy_above_hull_meV_per_atom": 0, "magnetic_order": "ferromagnetic"}, "notes_on_the_results": {"notes": ["HSE06 puts the conduction bottom at Γ, so the electrons' masses may differ from these.", "HSE06 puts the valence top at zone-boundary point k = (0, 0.5, 0), so the holes' masses may differ from these.", "The gap of these bands, 0.15 eV, is well under HSE06's, 2.53, so their edges may be other states than the real ones, or have other shapes.", "The remaining notes are on the crystal's structure and ground state.", "Its Eu has a moment of about 6 μB, which marks it as trivalent, or nearly so. The real trivalent ion has no moment in its ground state, since its orbital moment, which is left out here, cancels its spin. r²SCAN also puts its one empty majority-spin 4f level at or just above the Fermi level, which closes any real gap or makes it far too narrow."], "on_the_method": {"known_error": "We have no test on magnets or on bands as narrow as its electrons' and holes', whose masses depend strongly on the functional, and whose real carriers often hop as small polarons."}}, "run_times": {"this_property": ["r²SCAN single point with band energies, 9 runs (22 atoms, 144 k-points, spin-polarised): from 53 s (bands at 14 k-points) to 2.0 min (bands at 160 k-points) on 16 vCPUs (Intel Xeon), summing to 13 min.", "BoltzTraP2, band interpolation and Boltzmann transport (22 atoms, 10 bands, 386 irreducible k-points): 9 s on 4 vCPUs (Intel Xeon).", "Together these used 3.5 vCPU-hours."]}}